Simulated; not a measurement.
{"formula": "Rb3InBr6", "space_group": "P2_1/c", "property": "effective masses", "method": {"name": "r²SCAN+rVV10 without spin–orbit coupling or phonons, as the bare bands' conductivity masses, averaged over each edge's carriers at 300 K", "program": "The DFT code and BoltzTraP2 26.3.1", "known_error": "We have no test on bands as narrow as its holes', whose masses depend strongly on the functional, and whose real carriers often hop as small polarons, while in our tests the electrons' masses of 12 semiconductors were 8% off HSE06's."}, "notes": ["A carrier's mass is the harmonic mean over directions.", "The distance to the next band is the least at one k-point, among the states within 0.1 eV of the edge.", "Spin–orbit coupling on its heavy atoms can change the masses markedly.", "Coordinates of k are in the reciprocal axes of the conventional cell.", "The remaining notes are on the crystal's structure and ground state.", "The gap of a halide in r²SCAN+rVV10 is typically 25 to 35% too narrow, by our tests."], "caution": "The crystal's structure or ground state is in some doubt; see the notes after the results.", "values": {"electron_mass_mₑ": 0.79, "electron_masses_by_direction_mₑ": {"along b": 0.7, "at 13° from the normal to the ab plane": 0.77, "at 13° from a": 0.92}, "electron_density_of_states_mass_mₑ": 0.72, "effective_density_of_conduction_states_at_300_K_per_cm3": 1.5e+19, "conduction_bottom_at": "Γ", "distance_to_the_next_conduction_band_eV": 0.15, "hole_mass_mₑ": 11, "hole_masses_by_direction_mₑ": {"at 4° from the normal to the ab plane": 7.3, "along b": 12, "at 4° from a": 15}, "hole_density_of_states_mass_mₑ": 12, "effective_density_of_valence_states_at_300_K_per_cm3": 1e+21, "valence_top_at": "zone-boundary point k = (0.5, 0, 0)", "distance_to_the_next_valence_band_eV": 0.0}, "structure": {"cell": {"a": 7.657, "b": 8.467, "c": 13.551, "beta": 123.6}, "sites": [["Rb", "2a", 0, 0, 0], ["Rb", "4e", 0.2168, 0.0892, 0.7538], ["In", "2d", 0.5, 0, 0.5], ["Br", "4e", 0.1568, 0.1605, 0.4497], ["Br", "4e", 0.2869, 0.7231, 0.4392], ["Br", "4e", 0.3933, 0.0367, 0.2771]], "relaxed_in": "r²SCAN+rVV10", "starting_structure": "a calculated one from the Alexandria database"}, "ground_state": {"method": "r²SCAN+rVV10", "program": "dft", "energy_above_hull_meV_per_atom": 31, "magnetic_order": "none"}, "notes_on_the_results": {"notes": ["The remaining notes are on the crystal's structure and ground state.", "The crystal lies 31 meV per atom above another structure of this formula, one built by analogy with a form of Rb₃BiBr₆, in space group Pnma."]}, "run_times": {"this_property": ["r²SCAN+rVV10 single point with band energies, 5 runs (20 atoms, 18 k-points): from 13 s (bands at 25 k-points) to 61 s (bands at 215 k-points) on 16 vCPUs, summing to 2.6 min.", "BoltzTraP2, band interpolation and Boltzmann transport (20 atoms, 16 bands, 384 irreducible k-points): 4 s on 4 vCPUs (AMD EPYC).", "Together these used 42 vCPU-minutes."]}}